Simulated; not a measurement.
{"formula": "ZnNi5Se8", "space_group": "F-43m", "property": "magnetic ground state among collinear orders", "method": {"name": "r²SCAN", "program": "dft", "known_error": "On metals of V to Ni other than oxides and halides in our tests, it told rightly whether a magnet has a net moment or is an antiferromagnet in 82 of 96, made strong magnets' net moments 14% too large on average, and gave moments to 13 of 22 that have no magnetic order. Its competing phases and elements may have used any of our builds. Put on one zero, their energies agreed within 0.13 meV per atom in nine of ten, but about one magnetic run in fifty ended in another state."}, "notes": ["The moments are spins alone, and a site's is that within a sphere whose radius is about 0.4 of its atom's shortest bond.", "A label such as Ni1 counts that element's sites, in the structure's order.", "The polarisation is averaged over about 0.1 eV.", "Moments that are too large can reverse the polarisation's sign, as they do in iron.", "In our tests r²SCAN made most magnetic metals' net moments too large, a few by over half. A weak moment can be several times too large, and even a large one may not be real.", "Without a U, r²SCAN can turn an insulating sulfide or selenide with moments into a metal, as r²SCAN did GaV₄S₈ in our tests, though most such metals had no gap in HSE06 either."], "caution": "Some of these results are doubtful; see the notes after them.", "values": {"magnetic_order": "ferrimagnetic", "kind_of_order_is_decided_in_this_method": true, "net_moment_μB_per_formula_unit": 2.16, "magnetisation_T": 0.097, "site_moments_μB": {"Ni1": -0.79, "Ni2": 0.74, "Se1": -0.04}, "spin_polarisation_at_fermi_level_percent": 75, "list_of_orders": [{"order": "the ground state's order (spins opposed in none of the Ni2–Ni2 pairs at 3.55 Å, none at 3.61 Å and all of the Ni1–Ni2 pairs at 4.19 Å)", "energy_meV_per_magnetic_atom": 0}, {"order": "spins opposed in half of the Ni2–Ni2 pairs at 3.55 Å, half at 3.61 Å and 3/4 of the Ni1–Ni2 pairs at 4.19 Å", "energy_meV_per_magnetic_atom": 22}, {"order": "spins opposed in none of the Ni2–Ni2 pairs at 3.55 Å, half at 3.61 Å and 3/4 of the Ni1–Ni2 pairs at 4.19 Å", "energy_meV_per_magnetic_atom": 23}]}, "structure": {"cell": {"a": 10.124}, "sites": [["Zn", "4a", 0, 0, 0], ["Ni", "4c", 0.25, 0.25, 0.25], ["Ni", "16e", 0.624, 0.624, 0.624], ["Se", "16e", 0.3838, 0.3838, 0.3838], ["Se", "16e", 0.863, 0.863, 0.863]], "relaxed_in": "r²SCAN", "starting_structure": "a calculated one from the Alexandria database"}, "ground_state": {"method": "r²SCAN", "program": "dft", "energy_above_hull_meV_per_atom": 46}, "notes_on_the_results": {"notes": ["By their coarse meshes of k-points, the list's energies can be several meV off.", "Spins are parallel out to 3.61 Å, and opposed in all of the Ni1–Ni2 pairs at 4.19 Å.", "This is the lowest state found from ten collinear starts. The list's distances and energies, per Ni, are from rougher runs with fewer k-points, on the structure relaxed from parallel spins. Some spins of a parallel start turned over by themselves, so there is no relaxed parallel state to compare with. The list leaves out further states, from +30 up.", "It isn't a half-metal: the minority spin has a gap of 0.11 eV, but the Fermi level lies 0.11 eV below it."]}}